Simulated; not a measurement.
{"formula": "Mg2CuAgBi2", "space_group": "Pm", "property": "relaxed structure and formation energy", "method": {"name": "r²SCAN", "program": "dft", "known_error": "On compounds other than oxides and halides in our tests, it missed measured formation enthalpies by 0.06 eV per atom and volumes by 1.6% on average. Its competing phases and elements may have used any of our builds. Put on one zero, their energies agreed within 0.13 meV per atom in nine of ten, but about one magnetic run in fifty ended in another state."}, "notes": ["A learned potential took the relaxation's first steps, and DFT finished it. No distortion of lower symmetry was looked for, except any that an order of spins or orbitals brings, so the crystal may be unstable against one.", "The values with spin–orbit coupling rest on a further run, with no atom moved. All the others leave it out. In our tests on four compounds of Pb, formation energies lay 0.12 eV per atom below measured enthalpies on average without the coupling, and 0.03 below with it.", "The hull is built from a list of measured and predicted phases of these elements, in the same method. Most of those were relaxed by a learned potential and then loosely by DFT, which in a few left the potential's cell as it was.", "In our tests the cohesive energies of 22 transition metals missed by 0.4 eV per atom on average, and a compound carries its elements' errors in proportion.", "Without spin–orbit coupling, which lowers free atoms of Tl, Pb, Bi and Po, the cohesive energy is too high.", "The states at the Fermi level are averaged over about 0.1 eV.", "A label such as Mg1 counts that element's sites, in the structure's order.", "Our list of phases has no other structure of this formula, so none was compared."], "values": {"formation_energy_eV_per_atom": -0.14, "energy_above_hull_meV_per_atom": 40, "cohesive_energy_eV_per_atom": 2.6, "band_gap_eV": 0.0, "states_at_fermi_level_per_eV_per_atom": 0.15, "unenhanced_sommerfeld_coefficient_mJ_per_K2_per_mol_of_atoms": 0.36, "density_g_per_cm3": 7.63, "volume_Å3_per_atom": 23.13, "magnetic_order": "none", "formation_energy_with_spin_orbit_eV_per_atom": -0.115, "band_gap_with_spin_orbit_eV": 0.0, "states_at_fermi_level_with_spin_orbit_per_eV_per_atom": 0.18, "dimensions_of_bonding": 3, "is_polar": true, "nearest_neighbours_Å": {"Cu–Bi": 2.74, "Mg–Cu": 2.77, "Mg–Ag": 2.82, "Ag–Bi": 2.86}, "neighbours": {"Mg1": "4 Cu (1 at 2.78, 2 at 2.80 and 1 at 2.82 Å) and 6 Bi (1 at 3.17, 1 at 3.19 and 4 at 3.20 Å)", "Mg2, Mg5 and Mg8": "2 Cu at 2.78 to 2.81 Å, 2 Ag at 2.84 to 2.90 Å and 6 Bi at 3.13 to 3.50 Å", "Mg3, Mg4 and Mg6": "1 Cu at 2.77 to 2.80 Å, 3 Ag at 2.82 to 2.90 Å and 6 Bi at 3.18 to 3.45 Å", "Mg7": "3 Cu at 2.81 Å, 1 Ag at 2.83 Å and 6 Bi at 3.17 to 3.33 Å", "Cu1 and Cu3": "4 Bi at 2.75 to 2.77 Å and 4 Mg at 2.78 to 2.81 Å", "Cu2 and Cu4": "4 Bi at 2.74 to 2.80 Å and 4 Mg at 2.77 to 2.82 Å", "Ag1, Ag2, Ag3 and Ag4": "4 Mg at 2.82 to 2.90 Å and 4 Bi at 2.86 to 2.90 Å", "Bi1": "1 Cu at 2.75 Å, 3 Ag at 2.87 Å and 6 Mg (1 at 3.18, 2 at 3.20 and 3 at 3.39 Å)", "Bi2 and Bi8": "3 Cu at 2.79 to 2.80 Å, 1 Ag at 2.90 Å and 6 Mg at 3.17 to 3.30 Å", "Bi3, Bi4 and Bi6": "2 Cu at 2.74 to 2.76 Å, 2 Ag at 2.89 Å and 6 Mg at 3.13 to 3.50 Å", "Bi5": "3 Cu (1 at 2.74 and 2 at 2.77 Å), 1 Ag at 2.90 Å and 6 Mg at 3.15 to 3.33 Å", "Bi7": "4 Ag (3 at 2.86 and 1 at 2.88 Å) and 6 Mg (2 at 3.29, 3 at 3.30 and 1 at 3.35 Å)"}, "lowest_mixture_of_other_formulas": [{"formula": "Mg3Bi2", "space_group": "Ia-3", "share_of_atoms": 0.556, "formation_energy_eV_per_atom": -0.324, "structure_is_from": "the Materials Project"}, {"formula": "Ag", "share_of_atoms": 0.167}, {"formula": "Cu", "share_of_atoms": 0.167}, {"formula": "Bi", "share_of_atoms": 0.111}], "energy_above_that_mixture_meV_per_atom": 40}, "structure": {"cell": {"a": 8.005, "b": 4.599, "c": 15.295, "beta": 99.67}, "sites": [["Mg", "1a", 0, 0, 0], ["Mg", "1a", 0.2441, 0, 0.7511], ["Mg", "1a", 0.4888, 0, 0.501], ["Mg", "1a", 0.7444, 0, 0.2443], ["Mg", "1b", -0.0026, 0.5, 0.5018], ["Mg", "1b", 0.2424, 0.5, 0.2427], ["Mg", "1b", 0.4987, 0.5, 0.001], ["Mg", "1b", 0.7568, 0.5, 0.755], ["Cu", "1a", 0.1804, 0, 0.5648], ["Cu", "1a", 0.6864, 0, 0.0606], ["Cu", "1a", 0.9401, 0, 0.8158], ["Cu", "1b", 0.1837, 0.5, 0.0592], ["Ag", "1a", 0.4285, 0, 0.3084], ["Ag", "1b", 0.4358, 0.5, 0.8133], ["Ag", "1b", 0.6832, 0.5, 0.5661], ["Ag", "1b", 0.9347, 0.5, 0.3096], ["Bi", "1a", 0.1221, 0, 0.3827], ["Bi", "1a", 0.3699, 0, 0.116], ["Bi", "1a", 0.6377, 0, 0.879], ["Bi", "1a", 0.884, 0, 0.6329], ["Bi", "1b", 0.1147, 0.5, 0.8775], ["Bi", "1b", 0.3563, 0.5, 0.622], ["Bi", "1b", 0.6205, 0.5, 0.3749], ["Bi", "1b", 0.8702, 0.5, 0.1173]], "relaxed_in": "r²SCAN", "before_relaxation": {"source": "a calculated one from the Open Quantum Materials Database", "space_group": "Pm", "cell": {"a": 8.076, "b": 4.64, "c": 15.442, "beta": 99.67}, "sites": [["Mg", "1a", 0, 0, 0], ["Mg", "1a", 0.2444, 0, 0.752], ["Mg", "1a", 0.4925, 0, 0.5016], ["Mg", "1a", 0.7469, 0, 0.2444], ["Mg", "1b", 0.0005, 0.5, 0.5021], ["Mg", "1b", 0.2444, 0.5, 0.243], ["Mg", "1b", 0.498, 0.5, 0.0014], ["Mg", "1b", 0.7554, 0.5, 0.7551], ["Cu", "1a", 0.1842, 0, 0.5654], ["Cu", "1a", 0.6863, 0, 0.061], ["Cu", "1a", 0.9391, 0, 0.8159], ["Cu", "1b", 0.1832, 0.5, 0.0595], ["Ag", "1a", 0.4311, 0, 0.3084], ["Ag", "1b", 0.4347, 0.5, 0.8142], ["Ag", "1b", 0.6866, 0.5, 0.5664], ["Ag", "1b", 0.9372, 0.5, 0.3097], ["Bi", "1a", 0.125, 0, 0.3832], ["Bi", "1a", 0.3695, 0, 0.116], ["Bi", "1a", 0.6369, 0, 0.8795], ["Bi", "1a", 0.8871, 0, 0.6332], ["Bi", "1b", 0.1134, 0.5, 0.8779], ["Bi", "1b", 0.3596, 0.5, 0.6229], ["Bi", "1b", 0.6232, 0.5, 0.3753], ["Bi", "1b", 0.8704, 0.5, 0.1174]]}}, "notes_on_the_results": {"notes": ["The formation energy is relative to hcp Mg, fcc Cu, fcc Ag and rhombohedral Bi.", "No lower state came from starting with parallel spins."]}, "run_times": {"relaxation_and_ground_state": ["The learned potential PET-MAD, first guess at the structure, which DFT may not use (24 atoms): 11 s on 4 vCPUs (AMD EPYC).", "r²SCAN single point (24 atoms, 18 k-points, spin-polarised): 96 s on 4 vCPUs (Intel Xeon).", "r²SCAN single point, 4 runs (24 atoms): from 12 s (70 k-points, light settings) to 59 s (70 k-points, spin-polarised, light settings) on 16 vCPUs, summing to 2.6 min.", "r²SCAN relaxation (24 atoms, 64 k-points, 4 steps): 47 s on 16 vCPUs (Intel Xeon).", "r²SCAN single point with band energies (24 atoms, 80 k-points, bands at 149 k-points): 2.2 min on 16 vCPUs (Intel Xeon).", "r²SCAN single point with density of states (24 atoms, 40 k-points, 320-point k-mesh for the density of states): 2.6 min on 16 vCPUs (Intel Xeon).", "r²SCAN+SOC single point with density of states (24 atoms, 40 k-points, 320-point k-mesh for the density of states): 2.4 min on 16 vCPUs (AMD EPYC).", "Together these used 2.9 vCPU-hours."]}}